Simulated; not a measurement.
{"reaction": "[MoO₃(HPO₄)]²⁻ + H₃PO₄ + H₂O ⇌ [MoO₂(HPO₄)(H₂PO₄)(OH)(H₂O)]²⁻", "what": "Exchange of hydroxide, oxide or water for H₃PO₄, to give Mo(VI) with 2 × phosphate, at a net charge of −2", "ligand": {"name": "phosphate", "as_a_neutral_molecule": "H₃PO₄", "SMILES_without_its_movable_protons,_and_with_its_donors_numbered": "[O-:1]P([O-:2])([O-:3])=[O:4]"}, "about": "An equilibrium in water at 25 °C and infinite dilution, of the sort that decides what wet etches, cleans and polishes dissolve and keep in solution. A complex here has one central atom, and is given in its lowest form found, with whatever number of bound waters that has. Ions and ligands are crossed to fill series, so many of these species would really precipitate, polymerise or react further, or form too slowly to be seen, and none of that is considered.", "series": ["Exchange of hydroxide, oxide or water for H₃PO₄, to give M(VI) with 2 × phosphate, at a net charge of −2", "Exchange of hydroxide, oxide or water for L, with a charge of 0, to give Mo(VI) with 2 × L, at a net charge of −2", "Exchange of hydroxide, oxide or water for H₃PO₄, to give Mo(VI) with n × phosphate, at a net charge of −2", "Exchange of hydroxide, oxide or water for H₃PO₄, to give Mo(VI) with 2 × phosphate, at a net charge of q"], "method": {"solvent": "There are two models of the water, both inside a continuum. The fuller one gives each solute 12 explicit outer waters, beyond any that are bound to its centre. The other has no outer waters. The continuum has no hydrogen bonds, and hydrates small or highly charged ions too weakly, so without outer waters a reaction that neutralises charge is often too favourable by many powers of ten.", "structures": "The learned potential OrbMol-v2, with a cheap continuum and corrections from DFT, searched the number of bound waters, the donors, the protons' places, the shape and the conformation. The lowest forms were then relaxed in B3LYP-D4 by PySCF, in C-PCM water with SMD's radii, with def2-SVP on H to F, def2-TZVP on heavier atoms (less the main groups' f functions), and diffuse functions on N, chalcogens and halogens. They were ranked by their free energy in ωB97M-V, the main method, less 8 kJ/mol for each bound water, which is our estimate of its gain from outer waters. The lowest was given outer waters, as were any close second and any likely form with one or two more bound waters, which may last only among outer ones. The lowest of those was then taken, by that method and the potential's vibrations, or by DFT's own where those were in doubt. It's used in every method. The model with no outer waters uses the form from which that cluster was begun, which needn't be its own lowest. Except under its clusters, a species is described below as it is with no outer waters.", "outer_waters": "The learned potential searched about 250 arrangements of the outer waters on that form, and B3LYP-D4 relaxed the whole of the likeliest cluster in which the solute keeps its protons and ligands. Its vibrations are from one-sided differences of DFT's forces, less the potential's estimate of their anharmonic error. A solute X has the chemical potential of X(H₂O)₁₂, less that of (H₂O)₁₂ at a twelfth of the liquid's concentration. One minimum so stands for the liquid's many arrangements. Bound waters may come off as it relaxes, which leaves more than 12 outer ones, and those further ones are subtracted at water's own chemical potential. The solute's conformation isn't searched again among the waters, so it may keep an inner hydrogen bond that they would really open. A free ligand, or an ion with only water's ligands, usually has the mean of two or three independent searches. Any CCSD(T) value with outer waters is ωB97M-V's, plus what CCSD(T) changes in the reaction without them, in which each proton is for this counted as H₃O⁺ less H₂O. There is none if a species has another form among the waters.", "free_energies": "All methods share the terms for nuclear motion: a rigid rotor with B3LYP-D4's unscaled harmonic vibrations, from differences of its forces, with Grimme's free-rotor entropy for modes under about 100 cm⁻¹. Small imaginary wavenumbers, which waters' nearly free turns often give, count as real. The terms include the spin's multiplicity and the symmetry number, which for a complex and its clusters is that of its donors on the nearest ideal polyhedron, halved if it's chiral and its ligand isn't. A linear complex has the whole molecule's, if that is larger. Other forms, conformers and orbital degeneracy aren't counted. Solutes are at 1 mol/L, and water is the pure liquid.", "stand_ins": "So it searched again, with a closed-shell element standing in for the centre, for the forms and outer waters of [MoO₃(HPO₄)]²⁻, and for the forms and outer waters of [MoO₂(HPO₄)(H₂PO₄)(OH)(H₂O)]²⁻. DFT relaxed both results with the real element, and the second was taken if it was clearly lower or a new form.", "energies": "Final energies are single points by PySCF, in the def2-TZVPD basis with density fitting, in SMD's continuum of water at 25 °C, with SMD18's radii for Br and I and at least 2 Å for each metal. Elements past Kr have def2's scalar-relativistic core potentials, and there is no other relativity, no spin–orbit coupling and no counterpoise correction. The second continuum is C-PCM, with 1.2 times the van der Waals radii (1.32 Å for H, and at least 2.4 Å for metals) and no surface tensions. The values in a vacuum are on the same structures. There most ions with two or more negative charges don't bind their last electrons, which only the basis holds in. CCSD(T) is a composite estimate of its basis limit in a vacuum, with ωB97M-V's solvation energy added: Hartree–Fock in quadruple zeta, MP2's correlation extrapolated from triple and quadruple zeta (both by PySCF), and Psi4's DLPNO-CCSD(T) less its local MP2 in triple zeta, with its normal cut-offs, but for a tight one on pairs and looser ones on triples. The bases are jun-cc-pV(n+d)Z for H, B to F and Al to Cl, cc-pwCVnZ for the d block, and aug-cc-pwCVnZ less its highest diffuse shell for the heavier p block, with core potentials from Cu on. The d block's outer cores and the heavier p block's d shells are correlated, and other cores are frozen. On 14 small reactions of ours, the local approximation was 0.014 eV (0.6% of their mean size) from canonical CCSD(T) on average, and at most 0.04 eV (3%), and bound every complex a little too weakly. The local approximation can err more for a metal's oxo ions than for other species. On seven such reactions it was within 0.04 eV of canonical CCSD(T) for four, and off by 1.0, 2.2 and 2.3 powers of ten for the rest, the last being for HMnO₄'s pKa with no outer waters, which it puts at −2.0 against the canonical −4.3 (about 50% off).", "water": "With outer waters, a water molecule's chemical potential is the step from (H₂O)₁₂ to (H₂O)₁₃, by the means of about 16 searches of each. Without them, it's that of one molecule in the continuum, at 55.34 mol/L.", "properties": "Charges, spins and Wiberg's bond orders are of ωB97M-V's orbitals in SMD, in intrinsic atomic orbitals that are built on the free atoms' Hartree–Fock orbitals. The frontier levels are that calculation's too, where the lowest empty one is often a diffuse state, and the dipole is about the centre of mass.", "tests": "Of 464 species that were searched again with twice the starts, 13 came out over 14 kJ/mol lower with outer waters, which is 2.5 powers of ten in a constant, and 13 as much higher. The largest fall was 25 kJ/mol. Of 925 searches of outer waters on ions that had several, 1 ended over 25 kJ/mol above their middle one, or the lower of two. Such a stray is left out, but wouldn't be noticed in a complex with a ligand, which nearly always has only one. In 189 reactions with no outer waters, ωB97M-V/def2-QZVPPD was 2.9 kJ/mol from the main method on average (4.2% of their free energies' mean size). In 189 reactions with no outer waters, ωB97M-V by Psi4 was 0.9 kJ/mol from the main method on average (1.3% of their free energies' mean size).", "runs": "The runs below include those on rival forms, whose warnings needn't apply to the forms that are used."}, "results": [{"model": "with 12 outer waters", "equation": "[MoO₃(HPO₄)]²⁻ + H₃PO₄ + H₂O ⇌ [MoO₂(HPO₄)(H₂PO₄)(OH)(H₂O)]²⁻", "known_error": "We found too few measured constants of this sort to check it. As a rough guide, this is the check of our binding constants. Against 553 binding constants that were measured, or follow from measured constants, ωB97M-V's values with 12 outer waters were 2.5 powers of ten off on average (50% of their mean size), with a mean error of +1.8.", "scatter": "Independent searches of one solute's outer waters scatter by about 6 kJ/mol, which here is a standard deviation of about 1.5 in the value.", "log₁₀ K of exchange": {"ωB97M-V": 2.0, "PBE0-D3(BJ)": -3.2, "r²SCAN-D4": -1.9, "CCSD(T)": 1.8}, "agreement": "The 4 methods differ in sign, and span 5.2, or 260% of ωB97M-V's value. They share the structures and the model of the water, whose errors aren't in that spread."}, {"model": "with no outer waters", "equation": "[MoO₃(HPO₄)]²⁻ + H₃PO₄ + H₂O ⇌ [MoO₂(HPO₄)(H₂PO₄)(OH)(H₂O)]²⁻", "known_error": "We found too few measured constants of this sort to check it. As a rough guide, this is the check of our binding constants. Against 553 binding constants that were measured, or follow from measured constants, ωB97M-V's values with no outer waters were 9.3 powers of ten off on average (185% of their mean size), with a mean error of +9.3.", "log₁₀ K of exchange": {"ωB97M-V": 3.8, "PBE0-D3(BJ)": 3.3, "r²SCAN-D4": 5.4, "LC-ωPBE-D3(BJ)": 4.0, "CCSD(T)": 3.6}, "agreement": "The 5 methods agree in sign, and span 2.1, or 55% of ωB97M-V's value. They share the structures and the model of the water, whose errors aren't in that spread.", "in_another_continuum": {"ωB97M-V in C-PCM": 7.2}}], "free_energy's_parts_kJ_per_mol": {"ωB97M-V energy in a vacuum": -275.9, "ωB97M-V SMD solvation": 157.2, "B3LYP-D4 nuclear motion, with spin and symmetry": 97.3, "total with no outer waters": -21.5, "ωB97M-V change to the model with outer waters": 10.3, "total with 12 outer waters": -11.2}, "species": [{"species": "[MoO₃(HPO₄)]²⁻", "spin": "singlet", "coordination_number": 4, "shape": "tetrahedral", "bonds_to_the_centre": [{"donor": "phosphoryl O of HPO₄", "B3LYP-D4_lengths_Å": [1.921], "ωB97M-V_bond_orders": [0.64]}, {"donor": "O", "B3LYP-D4_lengths_Å": [1.733, 1.735, 1.736], "ωB97M-V_bond_orders": [1.51, 1.5, 1.5]}], "ωB97M-V_charges_e": {"Mo": 1.87, "HPO₄": -1.49, "O, on average": -0.79}, "the_ligands'_movable_protons_are_on": {"phosphoryl O": 1}, "most_positive_proton": {"on": "O", "ωB97M-V_charge_e": 0.424, "B3LYP-D4_bond_length_Å": 0.972}, "ωB97M-V_levels_eV": {"highest filled": -9.988, "lowest empty": 0.868}, "ωB97M-V_dipole_D": 6.93, "ωB97M-V_SMD_solvation_energy_kJ_per_mol": -819.3, "CCSD_T1_diagnostic": 0.0227, "B3LYP-D4_zero_point_energy_kJ_per_mol": 93.6, "symmetry_number": 3, "searched": {"relaxations by the learned potential": 1320, "constitutions ranked by DFT": 114, "forms that DFT began to relax": 34}, "other_forms": [{"form": "[MoO₂(PO₄)(OH)(H₂O)]²⁻", "spin": "singlet", "shape": "octahedral", "donors": {"phosphoryl O of PO₄": 2, "OH": 1, "O": 2, "H₂O": 1}, "free_energy_above_it_with_no_outer_waters_kJ_per_mol": {"ωB97M-V": 14.4, "PBE0-D3(BJ)": 21.0, "r²SCAN-D4": 8.6, "LC-ωPBE-D3(BJ)": 17.6}}, {"form": "[MoO₃(HPO₄)(H₂O)]²⁻", "spin": "singlet", "shape": "octahedral", "donors": {"phosphoryl O of HPO₄": 2, "O": 3, "H₂O": 1}, "the_ligands'_movable_protons_are_on": {"phosphoryl O": 1}, "free_energy_above_it_with_no_outer_waters_kJ_per_mol": {"ωB97M-V": 17.8, "PBE0-D3(BJ)": 24.8, "r²SCAN-D4": 12.6, "LC-ωPBE-D3(BJ)": 23.3}}], "forms_compared_with_outer_waters": {"about": "Each is from its own search, and as DFT left it. Their free energies are by ωB97M-V and B3LYP-D4's vibrations, since the learned potential's were in doubt here.", "forms": [{"form": "[MoO₃(HPO₄)]²⁻", "spin": "singlet", "shape": "tetrahedral", "donors": {"phosphoryl O of HPO₄": 1, "O": 3}, "the_ligands'_movable_protons_are_on": {"phosphoryl O": 1}, "free_energy_kJ_per_mol": 0}, {"form": "[MoO₂(PO₄)(OH)(H₂O)]²⁻", "spin": "singlet", "shape": "octahedral", "donors": {"phosphoryl O of PO₄": 2, "OH": 1, "O": 2, "H₂O": 1}, "free_energy_kJ_per_mol": 14}]}, "its_clusters_with_outer_waters": [{"hydrogen_bonds_given_to_the_outer_waters": 1, "hydrogen_bonds_taken_from_them": 10, "ωB97M-V_charge_on_them_e": -0.45, "B3LYP-D4_bonds_to_the_centre_Å": {"phosphoryl O of HPO₄": [1.899], "O": [1.731, 1.737, 1.744]}, "ωB97M-V_chemical_potential_less_that_with_no_outer_waters_kJ_per_mol": -29.5}]}, {"species": "H₃PO₄", "spin": "singlet", "the_ligands'_movable_protons_are_on": {"phosphoryl O": 3}, "most_positive_proton": {"on": "O", "ωB97M-V_charge_e": 0.447, "B3LYP-D4_bond_length_Å": 0.974}, "ωB97M-V_most_negative_donor's_charge_e": -1.07, "ωB97M-V_levels_eV": {"highest filled": -11.411, "lowest empty": 0.732}, "ωB97M-V_dipole_D": 5.22, "ωB97M-V_SMD_solvation_energy_kJ_per_mol": -77.8, "CCSD_T1_diagnostic": 0.0125, "B3LYP-D4_zero_point_energy_kJ_per_mol": 125.3, "symmetry_number": 1, "searched": {"relaxations by the learned potential": 176, "constitutions ranked by DFT": 1, "forms that DFT began to relax": 5}, "its_clusters_with_outer_waters": [{"hydrogen_bonds_given_to_the_outer_waters": 3, "hydrogen_bonds_taken_from_them": 3, "ωB97M-V_charge_on_them_e": 0.23, "ωB97M-V_chemical_potential_less_that_with_no_outer_waters_kJ_per_mol": -22.8}, {"hydrogen_bonds_given_to_the_outer_waters": 3, "hydrogen_bonds_taken_from_them": 5, "ωB97M-V_charge_on_them_e": 0.2, "ωB97M-V_chemical_potential_less_that_with_no_outer_waters_kJ_per_mol": -31.6}, {"hydrogen_bonds_given_to_the_outer_waters": 3, "hydrogen_bonds_taken_from_them": 4, "ωB97M-V_charge_on_them_e": 0.23, "ωB97M-V_chemical_potential_less_that_with_no_outer_waters_kJ_per_mol": -32.0}]}, {"species": "[MoO₂(HPO₄)(H₂PO₄)(OH)(H₂O)]²⁻", "spin": "singlet", "coordination_number": 6, "shape": "distorted octahedral", "opposite_each_other": ["H₂O and O", "O and phosphoryl O of H₂PO₄", "OH and phosphoryl O of HPO₄"], "bonds_to_the_centre": [{"donor": "phosphoryl O of HPO₄", "B3LYP-D4_lengths_Å": [1.953], "ωB97M-V_bond_orders": [0.63]}, {"donor": "phosphoryl O of H₂PO₄", "B3LYP-D4_lengths_Å": [2.317], "ωB97M-V_bond_orders": [0.22]}, {"donor": "O", "B3LYP-D4_lengths_Å": [1.705, 1.705], "ωB97M-V_bond_orders": [1.74, 1.74]}, {"donor": "OH", "B3LYP-D4_lengths_Å": [1.966], "ωB97M-V_bond_orders": [0.65]}, {"donor": "H₂O", "B3LYP-D4_lengths_Å": [2.328], "ωB97M-V_bond_orders": [0.21]}], "ωB97M-V_charges_e": {"Mo": 1.87, "H₂PO₄": -0.81, "HPO₄": -1.46, "O, on average": -0.6, "OH": -0.4, "H₂O": 0.01}, "the_ligands'_movable_protons_are_on": {"phosphoryl O": 3}, "most_positive_proton": {"on": "O", "ωB97M-V_charge_e": 0.436, "B3LYP-D4_bond_length_Å": 0.972}, "ωB97M-V_levels_eV": {"highest filled": -10.015, "lowest empty": 0.074}, "ωB97M-V_dipole_D": 16.64, "ωB97M-V_SMD_solvation_energy_kJ_per_mol": -770.6, "CCSD_T1_diagnostic": 0.02, "B3LYP-D4_zero_point_energy_kJ_per_mol": 296.2, "symmetry_number": 0.5, "searched": {"relaxations by the learned potential": 616, "constitutions ranked by DFT": 64, "forms that DFT began to relax": 18}, "other_forms": [{"form": "[MoO₂(HPO₄)(H₂PO₄)(OH)]²⁻", "spin": "singlet", "shape": "square pyramidal", "donors": {"phosphoryl O of H₂PO₄": 1, "phosphoryl O of HPO₄": 1, "O": 2, "OH": 1}, "the_ligands'_movable_protons_are_on": {"phosphoryl O": 3}, "free_energy_above_it_with_no_outer_waters_kJ_per_mol": {"ωB97M-V": 0.9, "PBE0-D3(BJ)": -0.1, "r²SCAN-D4": 3.7, "LC-ωPBE-D3(BJ)": -1.3}}], "B3LYP-D4_harmonic_wavenumbers_cm⁻¹": "44 59 90 108 120 126 152 184 194 202 214 230 248 258 277 282 314 317 362 368 373 383 395 403 469 488 492 501 508 542 559 573 692 777 805 824 866 878 887 896 910 977 1011 1034 1037 1057 1165 1184 1223 1266 1644 2996 3111 3313 3609 3758 3769", "B3LYP-D4_atoms_Å": "Mo 0.000 0.000 0.000; O 1.401 -1.825 -0.277; P 1.098 -3.295 -0.539; O -0.074 -3.382 -1.611; O 0.430 -3.767 0.858; O 2.217 -4.179 -0.943; O 1.784 -0.764 3.219; P 2.568 -0.016 2.160; O 3.433 -1.054 1.285; O 3.481 1.073 2.620; O 1.521 0.542 1.098; O -1.094 1.180 0.564; O 0.522 0.567 -1.521; O -1.324 -1.276 -0.695; O -0.408 -1.283 1.899; H -0.723 -2.640 -1.424; H 0.139 -4.694 0.881; H 2.829 -1.516 0.646; H -2.020 -1.536 -0.070; H -0.349 -2.236 1.684; H 0.358 -1.129 2.536", "its_clusters_with_outer_waters": [{"hydrogen_bonds_given_to_the_outer_waters": 3, "hydrogen_bonds_taken_from_them": 11, "ωB97M-V_charge_on_them_e": -0.31, "B3LYP-D4_bonds_to_the_centre_Å": {"phosphoryl O of HPO₄": [1.962], "phosphoryl O of H₂PO₄": [2.22], "O": [1.702, 1.704], "OH": [1.966], "H₂O": [2.4]}, "ωB97M-V_chemical_potential_less_that_with_no_outer_waters_kJ_per_mol": -38.9}], "the_first_cluster's_B3LYP-D4_atoms_Å": "Mo 0.000 0.000 0.000; O 0.744 -1.584 -1.366; P 0.132 -2.821 -1.997; O -1.314 -2.448 -2.531; O -0.081 -3.836 -0.790; O 0.917 -3.448 -3.112; O 1.932 -2.011 2.544; P 2.624 -0.785 1.960; O 4.049 -1.176 1.387; O 2.825 0.365 2.911; O 1.806 -0.306 0.702; O -0.616 0.823 1.359; O 0.354 1.218 -1.135; O -1.729 -0.577 -0.738; O -0.415 -1.981 1.290; H -1.688 -1.732 -1.932; H -0.484 -4.750 -1.022; H 4.087 -1.981 0.767; H -2.383 -0.872 -0.055; H -0.414 -2.769 0.709; H 0.384 -2.089 1.873; O 2.027 -4.388 1.121; H 1.330 -4.253 0.450; H 1.982 -3.578 1.682; O 1.476 -1.403 -5.041; H 1.213 -2.191 -4.523; H 2.003 -0.898 -4.388; O 2.945 -0.442 -2.743; H 3.437 -1.286 -2.809; H 2.168 -0.698 -2.205; O 0.399 -2.030 4.814; H 0.972 -2.046 4.009; H -0.486 -2.250 4.487; O 2.287 2.873 1.938; H 2.959 3.453 2.324; H 2.506 1.974 2.284; O 0.888 0.768 4.854; H 1.579 0.688 4.157; H 0.592 -0.160 4.963; O -1.030 -6.127 -1.463; H -0.743 -6.830 -0.861; H -0.512 -6.264 -2.301; O -2.809 1.213 -2.560; H -3.606 0.775 -2.891; H -2.439 0.584 -1.900; O 0.418 -6.061 -3.755; H 1.253 -6.552 -3.726; H 0.665 -5.119 -3.581; O -3.149 -1.476 1.420; H -2.257 -1.794 1.673; H -3.668 -2.280 1.265; O 3.649 -3.174 -2.788; H 2.696 -3.368 -2.953; H 4.147 -3.719 -3.414; O 4.222 -3.310 -0.090; H 4.039 -3.245 -1.056; H 3.458 -3.819 0.282"}], "run_times": ["a search by a learned potential (OrbMol-v2, with a cheap continuum), with single points by B3LYP-D4 in C-PCM water in PySCF (19 atoms): 210 s on 16 vCPUs (AMD EPYC).", "relaxation of the likeliest forms by B3LYP-D4 in C-PCM water, in PySCF, 6 runs (13 to 16 atoms): 203 to 549 s each on 8 vCPUs (AMD EPYC, Intel Xeon).", "a search by a learned potential (OrbMol-v2, with a cheap continuum), with single points and forces by B3LYP-D4 in C-PCM water in PySCF, 3 runs (19 to 24 atoms): 298 to 991 s each on 16 vCPUs (AMD EPYC, Intel Xeon).", "a search by a learned potential (OrbMol-v2, with a cheap continuum and a closed-shell stand-in for the centre), with single points by B3LYP-D4 in C-PCM water in PySCF (19 atoms): 162 s on 16 vCPUs (AMD EPYC).", "a search by a learned potential (OrbMol-v2, with a cheap continuum and a closed-shell stand-in for the centre), with single points and forces by B3LYP-D4 in C-PCM water in PySCF, 3 runs (19 to 24 atoms): 329 to 798 s each on 16 vCPUs (AMD EPYC, Intel Xeon).", "a search by a learned potential (OrbMol-v2, with a cheap continuum), with single points by B3LYP-D4 in C-PCM water in PySCF, 2 runs (3 to 8 atoms): 18 to 64 s each on 8 vCPUs (AMD EPYC).", "relaxation of the likeliest forms by B3LYP-D4 in C-PCM water, in PySCF, 2 runs (3 to 8 atoms): 17 to 136 s each on 4 vCPUs (AMD EPYC).", "vibrations by B3LYP-D4 in C-PCM water, in PySCF, 2 runs (3 to 8 atoms): 5 to 113 s each on 4 vCPUs (AMD EPYC).", "def2-TZVPD single points in PySCF, in four functionals in SMD water, and in ωB97M-V also in C-PCM and a vacuum, 18 runs (3 to 18 atoms): 11 to 1,506 s each on 4 vCPUs (AMD EPYC, Intel Xeon).", "vibrations by B3LYP-D4 in C-PCM water, in PySCF, 5 runs (10 to 21 atoms): 140 to 1,254 s each on 16 vCPUs (AMD EPYC, Intel Xeon).", "a search for forms with more bound waters by a learned potential (OrbMol-v2, with a cheap continuum), with single points by B3LYP-D4 in C-PCM water in PySCF, 2 runs (16 to 24 atoms): 37 to 113 s each on 8 vCPUs (AMD EPYC, Intel Xeon).", "a search of outer waters by a learned potential (OrbMol-v2, with a cheap continuum), 6 runs (44 to 57 atoms): 508 to 1,097 s each on 32 vCPUs (AMD EPYC, Intel Xeon).", "relaxation with outer waters by B3LYP-D4 in C-PCM water, in PySCF, 7 runs (44 to 49 atoms): 554 to 2,429 s each on 16 vCPUs (AMD EPYC, Intel Xeon).", "a search of outer waters by a learned potential (OrbMol-v2, with a cheap continuum), with a closed-shell stand-in for the centre, 3 runs (46 to 57 atoms): 545 to 1,630 s each on 32 vCPUs (AMD EPYC, Intel Xeon).", "def2-TZVPD single points in PySCF, in three functionals in SMD water, 5 runs (44 to 49 atoms): 518 to 1,219 s each on 16 vCPUs (AMD EPYC, Intel Xeon).", "vibrations with outer waters by B3LYP-D4 in C-PCM water, in PySCF, 11 runs (44 to 57 atoms): 1,465 to 6,914 s each on 32 vCPUs (AMD EPYC, Intel Xeon).", "relaxation of the likeliest forms by B3LYP-D4 in C-PCM water, in PySCF, 2 runs (21 to 24 atoms): 601 to 766 s each on 16 vCPUs (AMD EPYC).", "def2-TZVPD single points in PySCF, in four functionals in SMD water, and in ωB97M-V also in C-PCM and a vacuum, 3 runs (21 atoms): 794 to 1,161 s each on 8 vCPUs (AMD EPYC, Intel Xeon).", "relaxation with outer waters by B3LYP-D4 in C-PCM water, in PySCF, 2 runs (57 atoms): 1,392 to 4,199 s each on 32 vCPUs (AMD EPYC).", "def2-TZVPD single points in PySCF, in three functionals in SMD water (57 atoms): 1,151 s on 32 vCPUs (AMD EPYC)."]}